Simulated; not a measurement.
{"material": "amorphous Si₆₈P₂₆Y₆ oxide", "family": "silicate glasses and oxynitrides", "design": {"base": "Si", "second": "P", "second_percent": 26, "third": "Y", "third_percent": 6, "fourth": null, "fourth_percent": 0, "nitrogen": 0}, "nominal_atomic_percent": {"O": 67.74, "P": 8.39, "Si": 21.94, "Y": 1.94}, "method": "One cell of this glass, which learned potentials quenched from the melt and DFT then relaxed. One cell's values scatter about the glass's. Springs kept the hot anions from pairing. So fast a quench leaves more disorder than a real glass has, and the composition may really crystallise or unmix. VASP then calculated the cells in r²SCAN+rVV10 at one k-point, without spin. A cell counts as relaxed if no force is over 0.15 eV/Å. A learned potential proposes how the ions follow a strain or a field, and directions in which it slides are pinned. That can leave one cell's modulus a fifth too high. The moduli are Voigt's averages, an upper bound. Neighbours are counted within 1.32 times the cation's usual distance to its three nearest anions, and their means are over the cations. The mean bond length averages each kind of bond's median. The formation energy is from the elements' crystals and molecules, whose runs had their own cutoff and k-meshes, with no correction. The electrons' responses are plain r²SCAN's. The spectrum is of independent electrons on a finer mesh, with the empty bands raised by HSE06's shift. Tauc's line is fitted where α is 30,000 to 200,000 per cm, and no gap is given where it ends well below the cells' lowest transitions. The index is at 633 nm, from ε∞ in a finite field, with that spectrum's dispersion.", "check_against_measurements": {"summary": "Against measurements on dense films and bulk glasses of oxides and oxynitrides, this method's mean error, and its root-mean-square error in a change, were: density 1% low and 5% (45 cases); Young's modulus 18% low and 21% (29 cases); index 1% high and 3% (34 cases); dielectric constant κ 3% low and 37% (76 cases); Tauc gap 13% low and 23% (31 cases, and 1 with no value). Over amorphous materials of all sorts, they were 1% high and 2% for 50 bond lengths, and 1% high and 13% for 53 coordination numbers. No formation energy or thermal conductivity was compared.", "properties": {"density": {"bar": "met", "least_change_taken_as_resolved": "12%"}, "Young's modulus": {"bar": "missed, with an error in a change of 21% (23% among films), against a bar of 11% and 64% for predicting no change", "least_change_taken_as_resolved": "26%"}, "refractive index": {"bar": "missed, with an error in a change of 4.1% among films, against a bar of 3.5% and 19% for predicting no change", "least_change_taken_as_resolved": "7%"}, "dielectric constant κ": {"bar": "missed, with an error in a change of 37% (45% among films), against a bar of 15% and 90% for predicting no change", "least_change_taken_as_resolved": "57%"}, "Tauc gap": {"bar": "missed, with an error in a change of 23%, against a bar of 9% and 39% for predicting no change", "least_change_taken_as_resolved": "26%"}, "mean bond length": {"bar": "missed, with an error in a change of 2.7% among films, against a bar of 2% and 22% for predicting no change", "least_change_taken_as_resolved": "4%"}, "mean coordination number": {"bar": "missed, with an error in a change of 13% (15% among films), against a bar of 10% and 69% for predicting no change", "least_change_taken_as_resolved": "17%"}}}, "atoms_in_the_cell": {"O": 65, "P": 8, "Si": 21, "Y": 2}, "density_g_per_cm3": 2.577, "youngs_modulus_gpa": 63.76, "mean_coordination": 4.129, "mean_bond_length_angstrom": 1.649, "formation_energy_ev_per_atom": -2.814, "static_dielectric_constant": 4.871, "refractive_index": 1.528, "tauc_gap_ev": 6.909, "bulk_modulus_gpa": 40.181, "shear_modulus_gpa": 25.803, "electronic_dielectric_constant": 2.307, "hse06_gap_between_levels_at_gamma_ev": 5.897, "failures": [], "structure_from_the_learned_potential": {"cubic_cell_side_angstrom": 10.977, "positions_angstrom": {"O": [[5.777, 4.229, 5.764], [6.041, 3.922, 1.708], [7.791, 7.532, 3.53], [9.624, 6.388, 5.722], [7.319, 0.114, 3.948], [9.953, 6.022, 8.148], [5.901, 6.206, 2.561], [1.484, 3.493, 2.808], [7.436, 0.831, 9.137], [6.043, 1.302, 2.069], [8.144, 2.753, 2.889], [4.675, 10.558, 3.5], [6.506, 9.601, 1.941], [0.751, 2.592, 8.78], [2.124, 10.118, 2.613], [0.512, 9.031, 0.579], [2.857, 8.854, 0.366], [8.153, 5.933, 1.507], [4.247, 5.191, 0.572], [0.851, 5.328, 6.611], [2.553, 2.71, 5.017], [6.362, 0.335, 6.738], [7.624, 2.4, 0.311], [8.316, 8.192, 0.358], [8.194, 3.377, 5.56], [9.805, 1.497, 10.133], [4.38, 9.454, 6.027], [3.052, 7.626, 4.665], [10.903, 9.119, 9.157], [7.794, 5.128, 3.802], [9.236, 9.84, 2.767], [10.256, 6.417, 10.876], [6.315, 9.46, 10.429], [2.002, 7.841, 9.22], [3.536, 7.164, 7.162], [4.096, 3.922, 3.179], [8.988, 1.104, 7.04], [1.873, 10.634, 9.727], [9.184, 3.659, 8.878], [10.886, 5.39, 2.071], [5.648, 7.22, 5.474], [1.593, 7.678, 2.625], [1.801, 5.443, 0.221], [3.147, 1.525, 2.726], [3.041, 3.313, 10.455], [8.959, 8.558, 7.684], [3.305, 5.498, 9.244], [1.499, 5.732, 4.097], [4.654, 7.667, 9.474], [10.234, 3.978, 4.123], [0.592, 1.492, 6.048], [0.289, 7.779, 7.016], [8.54, 9.46, 5.263], [8.284, 10.828, 0.43], [2.439, 0.23, 4.887], [9.734, 0.491, 4.62], [10.798, 10.171, 6.884], [6.277, 8.846, 7.746], [4.608, 10.318, 8.577], [7.968, 5.922, 9.836], [2.919, 1.353, 7.059], [7.584, 5.105, 7.336], [6.904, 2.733, 7.509], [3.547, 6.192, 2.657], [10.763, 3.804, 10.94]], "P": [[6.998, 3.884, 6.468], [2.479, 6.791, 3.508], [10.721, 6.265, 6.768], [3.103, 4.797, 10.611], [7.414, 6.286, 2.841], [8.733, 10.341, 4.042], [10.409, 8.899, 7.754], [2.127, 1.441, 5.804]], "Si": [[5.46, 9.014, 9.205], [5.368, 10.099, 7.119], [8.284, 1.152, 10.494], [0.498, 4.643, 3.349], [3.319, 7.092, 8.753], [2.874, 2.948, 3.403], [8.636, 3.766, 4.033], [10.437, 2.891, 9.622], [4.241, 7.796, 5.844], [0.199, 5.244, 0.499], [10.216, 0.528, 6.168], [1.452, 9.133, 10.139], [3.142, 0.059, 3.392], [1.803, 8.94, 1.555], [7.466, 1.196, 7.581], [8.676, 6.67, 0.129], [6.134, 10.87, 2.853], [4.822, 4.991, 2.15], [8.677, 5.15, 8.597], [6.942, 2.618, 1.761], [7.425, 9.498, 0.619]], "Y": [[7.743, 7.6, 5.913], [2.497, 1.505, 9.199]]}}, "structure_relaxed_by_dft": {"cubic_cell_side_angstrom": 10.982, "positions_angstrom": {"O": [[5.757, 4.239, 5.787], [6.032, 3.921, 1.717], [7.788, 7.544, 3.526], [9.637, 6.396, 5.713], [7.339, 0.112, 3.958], [9.938, 6.046, 8.138], [5.906, 6.209, 2.56], [1.485, 3.481, 2.83], [7.427, 0.837, 9.135], [6.056, 1.297, 2.074], [8.146, 2.764, 2.886], [4.693, 10.568, 3.534], [6.517, 9.602, 1.954], [0.771, 2.548, 8.767], [2.17, 10.11, 2.596], [0.51, 9.043, 0.581], [2.856, 8.806, 0.356], [8.158, 5.938, 1.52], [4.246, 5.196, 0.575], [0.859, 5.364, 6.632], [2.569, 2.698, 5.038], [6.356, 0.337, 6.732], [7.62, 2.403, 0.302], [8.299, 8.185, 0.345], [8.168, 3.382, 5.557], [9.804, 1.495, 10.125], [4.37, 9.452, 6.037], [3.053, 7.616, 4.664], [10.901, 9.129, 9.154], [7.793, 5.143, 3.809], [9.25, 9.859, 2.764], [10.268, 6.426, 10.884], [6.301, 9.472, 10.445], [1.973, 7.822, 9.214], [3.533, 7.156, 7.162], [4.097, 3.941, 3.206], [8.985, 1.119, 7.033], [1.892, 10.617, 9.725], [9.216, 3.65, 8.836], [10.894, 5.366, 2.064], [5.654, 7.23, 5.471], [1.595, 7.68, 2.631], [1.808, 5.443, 0.227], [3.167, 1.529, 2.748], [3.038, 3.322, 10.457], [8.952, 8.58, 7.683], [3.312, 5.503, 9.257], [1.496, 5.737, 4.094], [4.633, 7.689, 9.474], [10.231, 3.987, 4.138], [0.602, 1.494, 6.05], [0.27, 7.801, 7.015], [8.572, 9.462, 5.254], [8.279, 10.831, 0.422], [2.427, 0.226, 4.887], [9.746, 0.496, 4.622], [10.795, 10.187, 6.895], [6.275, 8.857, 7.757], [4.611, 10.344, 8.582], [7.982, 5.894, 9.85], [2.918, 1.317, 7.068], [7.584, 5.095, 7.338], [6.889, 2.734, 7.504], [3.544, 6.198, 2.658], [10.771, 3.808, 10.909]], "P": [[6.983, 3.888, 6.472], [2.477, 6.791, 3.508], [10.722, 6.285, 6.77], [3.105, 4.803, 10.618], [7.414, 6.294, 2.847], [8.754, 10.353, 4.042], [10.402, 8.917, 7.757], [2.133, 1.432, 5.813]], "Si": [[5.451, 9.03, 9.217], [5.362, 10.107, 7.12], [8.285, 1.153, 10.492], [0.496, 4.639, 3.356], [3.307, 7.09, 8.753], [2.885, 2.953, 3.423], [8.632, 3.775, 4.037], [10.458, 2.876, 9.601], [4.236, 7.792, 5.845], [0.204, 5.241, 0.489], [10.224, 0.543, 6.175], [1.442, 9.121, 10.136], [3.156, 0.057, 3.401], [1.807, 8.93, 1.55], [7.462, 1.199, 7.578], [8.683, 6.665, 0.134], [6.146, 10.874, 2.867], [4.817, 5.001, 2.155], [8.685, 5.141, 8.591], [6.943, 2.624, 1.758], [7.426, 9.498, 0.621]], "Y": [[7.75, 7.611, 5.901], [2.534, 1.485, 9.216]]}}, "run_times": ["melt and quench on the learned potential PET-MAD-S 1.6 (with VASP's single points, to correct its pressure), 6 runs (96 to 100 atoms): 3,367 to 5,491 s each on 4 vCPUs (Intel Xeon).", "r²SCAN+rVV10 relaxation in VASP, 6 runs (96 to 100 atoms): 203 to 877 s each on 16 vCPUs (AMD EPYC, Intel Xeon).", "r²SCAN response to a field in VASP, 4 runs (96 to 100 atoms): 947 to 1,595 s each on 16 vCPUs (AMD EPYC, Intel Xeon).", "r²SCAN response to a field in VASP (again, by damped steps, as the Born charges had missed their sum rule), 4 runs (96 to 100 atoms): 988 to 3,371 s each on 16 vCPUs (AMD EPYC, Intel Xeon).", "r²SCAN+rVV10 force constants in VASP, 4 runs (96 to 100 atoms): 430 to 1,077 s each on 16 vCPUs (AMD EPYC, Intel Xeon).", "r²SCAN+rVV10 elastic constants in VASP, 6 runs (96 to 100 atoms): 886 to 1,231 s each on 16 vCPUs (AMD EPYC, Intel Xeon).", "HSE06 levels in VASP, 4 runs (96 to 100 atoms): 172 to 301 s each on 16 vCPUs (AMD EPYC).", "r²SCAN optical spectrum in VASP, 4 runs (96 to 100 atoms): 576 to 932 s each on 16 vCPUs (AMD EPYC)."]}